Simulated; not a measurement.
{"formula": "NaSr3NbO6", "space_group": "R-3c", "property": "lattice thermal conductivity", "of": {"temperature_K": 600}, "method": {"name": "the phonons' Boltzmann equation with three-phonon, four-phonon and isotope scattering, and wave-like tunnelling between branches, on forces from r²SCAN", "program": "The DFT code, phono3py 4.13 and FourPhonon 1.3, with our own scripts for the force constants", "known_error": "In our test of r²SCAN near 300 K on 7 crystals with such strongly damped phonons, it was typically a factor of 1.4 from the measured value, and mostly too low."}, "notes": ["The crystal is taken as perfectly ordered, and any mixing of its elements on one kind of site, as in a solid solution, would usually lower the conductivity, and greatly if their masses differ widely.", "The conductivity is a mean over directions, for the perfect lattice as it is at 0 K, whether or not that survives to this temperature.", "The force constants were fitted to the forces in 64 randomly displaced supercells, with Born charges found by perturbation theory with r²SCAN.", "The strongest bonds set the cubic forces' share, which says little of a loosely held atom.", "The carriers' medians are weighted by the heat that each mode carries, and that of the free path needn't be the product of the other two. These medians follow whichever modes still carry the heat, so more scattering can raise them.", "Branches are counted from the lowest at each wavevector.", "The phonons' mesh has 375 wavevectors, and a listed mode's share of the heat is that of all its equivalent wavevectors together. The modes nearest Γ also stand for the longer waves that the mesh misses, so their shares, and those of the lowest frequencies, depend on the mesh.", "Tunnelling between branches is in the conductivity, and is left out of the shares of the heat and of the medians.", "Wavevectors q are in the reciprocal axes of the conventional cell.", "The remaining notes are on the crystal's structure and ground state.", "In a wide-gap oxide of Ti, V, Nb, Ta, Mo or W, the gap in r²SCAN is typically 0 to 15% below the measured edge of absorption, by our tests."], "caution": "Some of these results are doubtful; see the notes after them.", "values": {"conductivity_W_per_m_K": 2.1, "conductivity_by_axis_W_per_m_K": {"a": 2.1, "b": 2.1, "c": 2.3}, "isotopically_pure_conductivity_W_per_m_K": 2.1, "conductivity_in_100_nm_grains_W_per_m_K": 1.8, "conductivity_by_axis_within_one_100_nm_grain_W_per_m_K": {"a": 1.8, "b": 1.8, "c": 1.9}, "frequency_below_which_heat_is_carried_in_100_nm_grains_cm-1": {"50%": 65, "90%": 224}, "percent_of_heat_by_the_lowest_three_branches_in_100_nm_grains": 69, "lattice_thermal_diffusivity_mm2_per_s": 0.79, "isochoric_heat_capacity_MJ_per_m3_K": 2.71, "heat_carriers": {"median_free_path_nm": 14, "median_speed_km_per_s": 3.1, "median_lifetime_ps": 4.3, "percent_of_heat_capacity_that_carries_half_the_heat": 0.59}, "frequency_below_which_heat_is_carried_cm-1": {"50%": 57, "90%": 187}, "percent_of_heat_by_frequency_cm-1": {"0 to 50": 41, "50 to 100": 36, "100 to 150": 10, "150 to 200": 4, "200 to 250": 2, "250 to 300": 1, "300 to 350": 1, "350 to 400": 1, "over 400": 4}, "percent_of_heat_by_branch": {"1": 22, "2": 26, "3": 27, "4": 2, "5": 1, "6": 1, "7 to 66": 22}, "modes_that_carry_the_most_heat": [{"branch": 3, "at": "q = (1/5, 0, 0)", "equivalent_wavevectors": 6, "frequency_cm-1": 46, "speed_km_per_s": 5.7, "lifetime_ps": 9.2, "percent_of_heat": 8.0}, {"branch": 3, "at": "q = (0, 0, 1/5)", "equivalent_wavevectors": 2, "frequency_cm-1": 36, "speed_km_per_s": 6.0, "lifetime_ps": 20, "percent_of_heat": 4.6}, {"branch": 1, "at": "q = (1/5, 0, 0)", "equivalent_wavevectors": 6, "frequency_cm-1": 25, "speed_km_per_s": 3.2, "lifetime_ps": 16, "percent_of_heat": 4.2}, {"branch": 2, "at": "q = (0, 1/5, 1/5)", "equivalent_wavevectors": 6, "frequency_cm-1": 34, "speed_km_per_s": 3.4, "lifetime_ps": 14, "percent_of_heat": 3.5}, {"branch": 3, "at": "q = (1/5, 0, 1/5)", "equivalent_wavevectors": 6, "frequency_cm-1": 57, "speed_km_per_s": 5.5, "lifetime_ps": 5.6, "percent_of_heat": 3.5}, {"branch": 2, "at": "q = (1/5, 0, 1/5)", "equivalent_wavevectors": 6, "frequency_cm-1": 35, "speed_km_per_s": 3.5, "lifetime_ps": 14, "percent_of_heat": 3.5}, {"branch": 3, "at": "q = (0, 1/5, 1/5)", "equivalent_wavevectors": 6, "frequency_cm-1": 57, "speed_km_per_s": 5.5, "lifetime_ps": 4.7, "percent_of_heat": 3.0}, {"branch": 2, "at": "q = (1/5, 0, 0)", "equivalent_wavevectors": 6, "frequency_cm-1": 26, "speed_km_per_s": 3.2, "lifetime_ps": 9.3, "percent_of_heat": 2.6}], "heat_capacity_weighted_anharmonic_linewidth_percent_of_frequency": 6.0, "cubic_forces_at_classical_thermal_displacements_percent_of_harmonic": 23, "four_phonon_percent_of_heat_carrying_phonons_scattering": 12, "tunnelling_percent_of_conductivity": 28}, "structure": {"cell": {"a": 9.781, "c": 11.579}, "sites": [["Na", "6a", 0, 0, 0.25], ["Sr", "18e", 0.3522, 0, 0.25], ["Nb", "6b", 0, 0, 0], ["O", "36f", 0.0256, 0.1792, 0.4004]], "relaxed_in": "r²SCAN", "starting_structure": "a calculated one from the Materials Project"}, "ground_state": {"method": "r²SCAN", "program": "dft", "energy_above_hull_meV_per_atom": 0, "magnetic_order": "none"}, "notes_on_the_results": {"notes": ["The conductivity would be 11% higher without four-phonon scattering, and unchanged in the relaxation-time approximation.", "Our own correction for the longest sound waves, which phono3py's mesh samples poorly, gives 11% of the conductivity.", "The grains' walls are taken to scatter every phonon. The conductivity in grains includes 0.59 W/(m K) of tunnelling, which was calculated again with the walls' scattering added to the modes' widths. The values by axis within one grain include tunnelling.", "Tunnelling isn't calculated again for the mean values without four-phonon scattering and with one isotope of each element, but is held at 0.59 W/(m K).", "By the fitted force constants, the lowest optical mode at Γ is 97 cm⁻¹, moving the atoms mostly perpendicular to c, with 86% of its kinetic energy on Sr; and the lowest mode of the waves that double the cell, at q = (1/2, 0, 1/2), is 73 cm⁻¹, moving the atoms mostly perpendicular to c, with 65% of its kinetic energy on Sr, 15% on Nb and 15% on O. A mode can be low because its atoms are heavy, so these shares needn't show which atom is held most loosely.", "At 600 K its phonons are strongly damped. Heat then also shifts their frequencies, which is left out, and can change the value by a third or more.", "A separate calculation of its harmonic spectrum, by frozen waves, found no imaginary mode at its own wavevectors."]}, "run_times": {"this_property": ["Drawing of randomly displaced supercells: 2 s on 4 vCPUs (AMD EPYC).", "r²SCAN single point, 56 runs: from 9 s (110 atoms, 2 k-points) to 33 s (110 atoms, 2×2×2 k-mesh) on 16 vCPUs (AMD EPYC), summing to 15 min.", "r²SCAN single point, 12 runs (66 atoms, 4 k-points): 19 to 32 s each on 4 vCPUs (AMD EPYC), summing to 5.5 min.", "r²SCAN DFPT permittivity and Born charges with their ground state (22 atoms, 32 k-points, further k-points of its own for the field's response): 15 s on 16 vCPUs (AMD EPYC).", "phono3py and FourPhonon, phonon Boltzmann transport with three-phonon scattering and randomly sampled four-phonon processes, after a fit of force constants to given forces (22 atoms, 375 three-phonon q-points): 5.2 min on 16 vCPUs (AMD EPYC).", "Together these used 5.8 vCPU-hours."]}}